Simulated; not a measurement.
{"formula": "NaCdVO4", "space_group": "Cmcm", "property": "lattice thermal conductivity", "of": {"temperature_K": 600}, "method": {"name": "the phonons' Boltzmann equation with three-phonon, four-phonon and isotope scattering, and wave-like tunnelling between branches, on forces from r²SCAN", "program": "The DFT code, phono3py 4.13 and FourPhonon 1.3, with our own scripts for the force constants", "known_error": "In our tests near 300 K, some in PBEsol, crystals that were too anharmonic for this method or had imaginary modes came out at 0.3 to 4 times the measured value."}, "notes": ["The crystal is taken as perfectly ordered, and any mixing of its elements on one kind of site, as in a solid solution, would usually lower the conductivity, and greatly if their masses differ widely.", "An element's sites are numbered in the order in which the structure lists them.", "Wavevectors q are in the reciprocal axes of the conventional cell. After ≡ comes the shortest equivalent one.", "The remaining notes are on the crystal's structure and ground state.", "In a chromate or an alkali metal's vanadate, the gap in r²SCAN can be too wide, as four were by 15 to 23% in our tests."], "caution": "Some of these results are doubtful; see the notes after them.", "structure": {"cell": {"a": 5.828, "b": 9.129, "c": 7.034}, "sites": [["Na", "4c", 0, 0.3174, 0.25], ["Cd", "4a", 0, 0, 0], ["V", "4c", 0, 0.6498, 0.25], ["O", "8f", 0, 0.2423, 0.5562], ["O", "8g", 0.242, 0.5373, 0.25]], "relaxed_in": "r²SCAN", "starting_structure": "a calculated one from the Materials Project"}, "values": {"conductivity_W_per_m_K": null}, "ground_state": {"method": "r²SCAN", "program": "dft", "energy_above_hull_meV_per_atom": 0, "magnetic_order": "none"}, "notes_on_the_results": {"notes": ["The conductivity isn't settled, since at 600 K the calculated widths of its phonons are on average 13.6% of their frequencies, and we trust this perturbation theory only up to 8%. Without four-phonon scattering, whose calculated rates are unsure once they are so high, the mean width would be 8.5%. The fitted force constants give no imaginary phonon.", "The solution itself came to 1.46 W/(m K), as a mean over directions. That and the figures below may be far off, and count as no values. In our tests, crystals that were too anharmonic mostly came out at 0.4 to 0.9 times their measured conductivities, but CuI at 4 times. The force constants were fitted to the forces in 100 randomly displaced supercells, with Born charges found by perturbation theory with r²SCAN.", "By direction, the solution came to 1.39 W/(m K) along a, 1.28 along b and 1.70 along c.", "The heat capacity is 2.86 MJ/(m³ K). In displacements as large as classical thermal motion's, the cubic forces are 23% of the harmonic ones. The strongest bonds set that figure, which says little of a loosely held atom. Over all the modes, most of which carry little heat, the phonons' widths are on average 13.6% of their frequencies, and would be 8.5% without four-phonon scattering. Four-phonon collisions make 35% of the scattering of those that carry the heat.", "Half of the heat is carried by phonons below 65 cm⁻¹, and nine tenths below 768, in a spectrum that reaches 958 and whose widest gap runs from 447 to 712. Half is carried by free paths of over 2.2 nm, in modes that hold 1.6% of the heat capacity. Half is carried by phonons that are faster than 2.4 km/s, and half by those that live longer than 0.93 ps. These medians follow whichever modes still carry the heat, so more scattering can raise them.", "By frequency, in steps of 100 cm⁻¹ from zero, the shares of the heat are 65, 13, 5, 3, 1, 0, 0, 5 and 4%, with 3% above 900. By branch, counted from the lowest at each wavevector, the first 6 carry 14, 27, 16, 3, 3 and 2%, and the other 36 together 35%.", "These are the 8 modes with the largest shares of the heat on this mesh of 630 wavevectors, each with its number of equivalent wavevectors, its frequency, speed and lifetime, and their joint share: branch 3 at q = (0, 1/5, 0), ×2, 42 cm⁻¹, 5.5 km/s, 5.7 ps, 2.9%; branch 2 at q = (0, 0, 1/7), ×2, 19 cm⁻¹, 2.8 km/s, 23 ps, 2.6%; branch 2 at q = (1/9, 1/5, 1/7), ×8, 37 cm⁻¹, 3.2 km/s, 5.4 ps, 2.5%; branch 3 at q = (1/9, 0, 0), ×2, 36 cm⁻¹, 5.5 km/s, 5.9 ps, 2.5%; branch 2 at q = (0, 1/5, 0), ×2, 21 cm⁻¹, 2.8 km/s, 16 ps, 2.2%; branch 2 at q = (0, 1/5, 1/7), ×4, 29 cm⁻¹, 2.9 km/s, 9.4 ps, 2.1%; branch 1 at q = (1/9, 0, 0), ×2, 15 cm⁻¹, 2.3 km/s, 26 ps, 1.9%; branch 3 at q = (1/9, 1/5, 0), ×4, 49 cm⁻¹, 4.6 km/s, 3.0 ps, 1.7%. The modes nearest Γ also stand for the longer waves that the mesh misses, so their shares, and those of the lowest frequencies, depend on the mesh. The four-phonon rates are sampled at random, so the lifetime and share of a mode that is scattered mostly that way can be far off.", "It would be 50% higher without four-phonon scattering, the same with one isotope of each element, and the same by relaxation times, which treat every collision as resisting the flow. Tunnelling between modes gives 42% of it, or 0.61 W/(m K), which is left out of the shares of the heat above. Our own correction for the longest sound waves, which phono3py's mesh samples poorly, gives 7% of the conductivity. In grains of 100 nm, whose walls scatter every phonon, it is 1.37 W/(m K), or 94% as much. That includes 0.61 W/(m K) of tunnelling, which was calculated again with the walls' scattering added to the modes' widths. Of the heat in those grains, tunnelling aside, half is carried below 75 cm⁻¹ and nine tenths below 782, and the lowest three branches carry 52%. With tunnelling, the conductivity within such a grain is 1.30 W/(m K) along a, 1.20 along b and 1.62 along c. Tunnelling isn't calculated again for the mean values without four-phonon scattering and with one isotope of each element, but is held at 0.61 W/(m K).", "By the fitted force constants, the lowest optical mode at Γ is 58 cm⁻¹, moving the atoms mostly along a, with 48% of its kinetic energy on O (39% on O1) and 46% on Na; and the lowest mode of the waves that double the cell, at q = (1, 0, 1/2) ≡ (0, 1, 1/2), is 41 cm⁻¹, moving the atoms mostly along a, with 46% of its kinetic energy on Cd, 29% on Na and 21% on O (13% on O2). A mode can be low because its atoms are heavy, so these shares needn't show which atom is held most loosely.", "At 600 K its phonons are strongly damped. Heat then also shifts their frequencies, which is left out, and can change the value by a third or more.", "A separate calculation of its harmonic spectrum, by frozen waves, found no imaginary mode at its own wavevectors.", "The remaining notes are on the crystal's structure and ground state.", "Learned potentials relaxed some other structures of this formula and put them higher, and DFT didn't calculate them, so one may still be lower."]}, "run_times": {"this_property": ["Drawing of randomly displaced supercells: 2 s on 4 vCPUs (AMD EPYC).", "r²SCAN single point, 80 runs: from 9 s (70 atoms, 4 k-points) to 21 s (56 atoms, 2×2×2 k-mesh) on 16 vCPUs, summing to 17 min.", "r²SCAN single point, 24 runs: from 19 s (42 atoms, 6 k-points) to 32 s (42 atoms, 9 k-points) on 4 vCPUs (AMD EPYC), summing to 9.5 min.", "r²SCAN DFPT permittivity and Born charges with their ground state (14 atoms, 48 k-points, further k-points of its own for the field's response): 14 s on 16 vCPUs (AMD EPYC).", "phono3py and FourPhonon, phonon Boltzmann transport with three-phonon scattering and randomly sampled four-phonon processes, after a fit of force constants to given forces (14 atoms, 630 three-phonon q-points): 5.9 min on 16 vCPUs (AMD EPYC).", "Together these used 6.9 vCPU-hours."]}}